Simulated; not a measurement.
{"formula": "Ba3Np2N6", "space_group": "I4/mmm", "property": "relaxed structure and formation energy", "method": {"name": "r²SCAN", "program": "dft", "known_error": "On compounds of Pa to Cm in our tests, with or without rVV10, it missed over 50 measured formation enthalpies by 0.07 to 0.08 eV per atom and 147 volumes by 2.2% on average."}, "notes": ["A learned potential took the relaxation's first steps, and DFT finished it. No distortion of lower symmetry was looked for, except any that an order of spins or orbitals brings, so the crystal may be unstable against one.", "The values with spin–orbit coupling rest on a further run, with no atom moved and the spins started along c. All the others leave it out. With Pa to Cm we haven't tested the coupling's effect on the formation energy against measurement, and it can differ much between functionals and between programs.", "The hull is built from a list of measured and predicted phases of these elements, in the same method. Most of those were relaxed by a learned potential and then loosely by DFT, which in a few left the potential's cell as it was.", "In our tests the cohesive energies of Th to Cm missed by up to 1 eV per atom.", "The states at the Fermi level are averaged over about 0.1 eV.", "A label such as Ba1 counts that element's sites, in the structure's order.", "The formation energy is relative to bcc Ba, α-Np and N₂ molecules.", "Our list of phases has no other structure of this formula, so none was compared.", "A partly filled 5f shell has several states in r²SCAN, and a calculation can end in one that is up to 0.1 eV per atom above the lowest, with another gap and another ranking of the magnetic orders. In our tests, r²SCAN's volumes for metals with moments on uranium, plutonium or americium ran from 6% too small to 15% too large.", "The moments on neptunium are the spins alone, without the orbital moment, which opposes the spin and is usually as large or larger. The real moments on neptunium, and their order, may be quite different, and in many such metals they vanish.", "Neptunium has no stable isotope, so this crystal is radioactive.", "DFT can miss strong correlation in the 5f bands of neptunium, so the real states at the Fermi level may be quite different.", "r²SCAN can give a metal moments that are too large, or that the real one lacks, and can choose the wrong order."], "values": {"formation_energy_eV_per_atom": -1.105, "energy_above_hull_meV_per_atom": 65, "cohesive_energy_eV_per_atom": 5.06, "band_gap_eV": 0.0, "states_at_fermi_level_per_eV_per_atom": 0.4, "unenhanced_sommerfeld_coefficient_mJ_per_K2_per_mol_of_atoms": 0.93, "density_g_per_cm3": 7.84, "volume_Å3_per_atom": 18.69, "magnetic_order": "ferrimagnetic", "kind_of_order_is_decided_in_this_method": true, "net_moment_μB_per_formula_unit": 0.42, "formation_energy_with_spin_orbit_eV_per_atom": -1.151, "band_gap_with_spin_orbit_eV": 0.0, "states_at_fermi_level_with_spin_orbit_per_eV_per_atom": 0.37, "dimensions_of_bonding": 3, "is_polar": false, "nearest_neighbours_Å": {"Np–N": 1.98, "Ba–N": 2.82}, "neighbours": {"Ba1": "8 N at 2.93 Å [distorted BaN₈ cube]", "Ba2": "9 N (1 at 2.82, 4 at 3.04 and 4 at 3.05 Å)", "Np": "5 N (1 at 1.98 and 4 at 2.16 Å) [NpN₅ square pyramid]", "N1": "1 Np at 1.98 Å and 5 Ba (1 at 2.82 and 4 at 3.05 Å)", "N2": "2 Np at 2.16 Å (171° apart) and 4 Ba (2 at 2.93 and 2 at 3.04 Å)"}, "shortest_distances_of_other_pairs_Å": {"Ba–Np": 3.63}, "lowest_mixture_of_other_formulas": [{"formula": "Ba2NpN3", "space_group": "Cmcm", "share_of_atoms": 0.468, "formation_energy_eV_per_atom": -1.136, "structure_is_by_analogy": true}, {"formula": "Ba3Np4N9", "space_group": "R-3m", "share_of_atoms": 0.416, "formation_energy_eV_per_atom": -1.346, "structure_is_by_analogy": true}, {"formula": "BaN2", "space_group": "C2/c", "share_of_atoms": 0.117, "formation_energy_eV_per_atom": -0.68, "structure_is_from": "the Materials Project"}], "energy_above_that_mixture_meV_per_atom": 65}, "structure": {"cell": {"a": 4.309, "c": 22.146}, "sites": [["Ba", "2a", 0, 0, 0], ["Ba", "4e", 0, 0, 0.1862], ["Np", "4e", 0, 0, 0.403], ["N", "4e", 0, 0, 0.3136], ["N", "8g", 0, 0.5, 0.0896]], "relaxed_in": "r²SCAN", "before_relaxation": {"source": "a calculated one from the Alexandria database", "space_group": "I4/mmm", "cell": {"a": 4.327, "c": 22.341}, "sites": [["Ba", "2a", 0, 0, 0], ["Ba", "4e", 0, 0, 0.1859], ["Np", "4e", 0, 0, 0.4037], ["N", "4e", 0, 0, 0.315], ["N", "8g", 0, 0.5, 0.0916]]}}, "notes_on_the_results": {"notes": ["Through its 8 N, Ba1 shares faces with 2 Ba, edges with 4 Ba and 8 Np, and corners with 8 Ba. Through its 9 N, Ba2 shares faces with 5 Ba and 4 Np, edges with 4 Ba, and corners with 8 Ba and 1 Np. Through its 5 N, Np shares faces with 4 Ba, edges with 4 Ba, and corners with 1 Ba and 4 Np (Np–N–Np 171°).", "The relaxed crystal is itself among the listed phases, one from Alexandria.", "In its magnetic order, a distortion shifts atoms by up to 0.02 Å, which is averaged out in the structure that is given. Before that averaging, half of Np has 5 N (1 at 1.97 and 4 at 2.18 Å) and half has 5 N (1 at 1.99 and 4 at 2.14 Å)."]}, "run_times": {"relaxation_and_ground_state": ["The learned potential PET-OMat, first guess at the structure, which DFT may not use (11 atoms): 10 s on 4 vCPUs (AMD EPYC).", "r²SCAN single point, 10 runs (11 atoms): from 15 s (49 k-points, spin-polarised) to 46 s (243 k-points, spin-polarised, light settings) on 4 vCPUs (AMD EPYC), summing to 5.0 min.", "r²SCAN single point, 23 runs (spin-polarised): from 13 s (22 atoms, 128 k-points, light settings) to 8.2 min (22 atoms, 256 k-points) on 16 vCPUs, summing to 40 min.", "r²SCAN relaxation, 6 runs (spin-polarised): from 34 s (11 atoms, 243 k-points, 7 steps) to 8.7 min (22 atoms, 100 k-points, 9 steps) on 16 vCPUs, summing to 23 min.", "r²SCAN single point with band energies, 3 runs (22 atoms, 256 k-points, spin-polarised): from 2.5 min (bands at 15 k-points) to 5.0 min (bands at 102 k-points) on 16 vCPUs (Intel Xeon), summing to 11 min.", "r²SCAN single point with density of states (22 atoms, 60 k-points, 480-point k-mesh for the density of states, spin-polarised): 81 s on 16 vCPUs (Intel Xeon).", "r²SCAN+SOC single point with density of states (22 atoms, 60 k-points, 480-point k-mesh for the density of states): 40 min on 16 vCPUs (Intel Xeon).", "Together these used 31 vCPU-hours."]}}